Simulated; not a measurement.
{"formula": "Y2Mn5Co12", "space_group": "R-3m", "property": "magnetocrystalline anisotropy and orbital moments", "method": {"name": "r²SCAN with spin–orbit coupling, in the projected form, by second variation, summed by tetrahedra, without the spins' canting", "program": "dft", "known_error": "On 20 ferromagnetic metals in our tests, given their measured structures and orders, it had the measured easy direction for 16 and the anisotropy constant within a factor of two for 10, but another order can reverse its sign. r²SCAN has no unique form for spins that can tilt. On 60 random magnets with small cells, in the DFT code but with smearing, older PAW data and coarser k-meshes, the spin–orbit part in its multicollinear form, which we trust less, differed from the projected form's by a median of 21%, and had the other sign for 6."}, "notes": ["These values belong to the calculated collinear order, which may well not be the real one, and another order would have others.", "The anisotropy field is 2K/M, the magnetic hardness is √(K/μ₀M²), and the bound on the energy product is for a coercivity as large as that field.", "The anisotropy is for 0 K, and includes the dipolar energy. We haven't tested the orbital moments against measurements.", "An element's sites are numbered as they come in the structure.", "The remaining notes are on the crystal's structure and ground state.", "r²SCAN puts the magnetic metals Cr, Fe and Co too low in energy beside many of their compounds, so one that has been made can seem unstable, most of all where that element is among its competing phases.", "r²SCAN can give a metal moments that are too large, or that the real one lacks, and can choose the wrong order."], "values": {"anisotropy_constant_MJ_per_m3": 0.64, "anisotropy_energy_meV_per_magnetic_atom": 0.06, "easy_axis": "c", "direction_is_clear_of_the_k_point_error": true, "anisotropy_field_T": 0.98, "magnetic_hardness_parameter": 0.55, "bound_on_the_energy_product_kJ_per_m3": 537, "spin_magnetisation_T": 1.64, "orbital_moments_μB": {"spins along c": {"Y": -0.016, "Mn1": 0.012, "Mn2": 0.009, "Co1": 0.098, "Co2": 0.078}, "spins along a": {"Y": -0.011, "Mn1": 0.006, "Mn2": 0.015, "Co1": 0.079, "Co2": 0.082}}}, "structure": {"cell": {"a": 8.464, "c": 12.39}, "sites": [["Y", "6c", 0, 0, 0.3419], ["Mn", "6c", 0, 0, 0.1001], ["Mn", "9d", 0.5, 0, 0.5], ["Co", "18f", 0.2879, 0, 0], ["Co", "18h", 0.1696, 0.8304, 0.1723]], "relaxed_in": "r²SCAN", "starting_structure": "a calculated one from the Materials Project"}, "ground_state": {"method": "r²SCAN", "program": "dft", "energy_above_hull_meV_per_atom": 110, "magnetic_order": "ferromagnetic"}, "notes_on_the_results": {"notes": ["Spin–orbit coupling is added to the collinear state by second variation. In r²SCAN the spin moments within atomic spheres are Y −0.28, Mn1 3.54, Mn2 3.07, Co1 1.90, Co2 1.89 μB. The magnetic atoms are taken to be those of Mn1, Mn2, Co1 and Co2.", "The easy axis is c. Spins at right angles to it, along a, cost 0.060 meV per magnetic atom more, so K = 0.64 MJ/m³, to within about 0.06 from the k-points and how they are summed.", "In meV per magnetic atom, the energy along a less that along c is made of +0.075 from spin–orbit coupling in second variation with smearing, −0.012 from removing the smearing and −0.003 from the dipolar fields between the atoms (without a sample's shape). Half the change in each element's spin–orbit energy is Y +0.002, Mn −0.003, Co +0.076. That splits what two elements cause together equally between them, and would add up to the first part if second order were exact.", "Orbital moments are means over a site's atoms, projected on orthogonalised (Löwdin) atomic orbitals, in second variation, and positive where parallel to the atom's spin.", "The dipolar part is summed over the spin density of the run without spin–orbit coupling. It leaves out each atom's field on itself, taking an atom to be all the points that lie nearest to it.", "In its projected form, r²SCAN sees the spin density only along the direction that is being tested, so a tilt of the spins away from that direction has no exchange field. Symmetry lets the spins cant when they lie along some of these directions. The projected form leaves out the energy of that canting, which can exceed the whole anisotropy, and reverse its sign.", "The finest k-mesh has 4,725 points. The directions' energies are summed on it by tetrahedra, which have no smearing but converge more slowly with the k-mesh. The density, the spin and orbital moments and the elements' shares have a Gaussian smearing of 0.1 eV. The PAW data and the cutoff, of 561 eV, are the defaults of the DFT code."]}, "run_times": {"this_property": ["r²SCAN single point (19 atoms, 175 k-points, spin-polarised): 36 s on 8 vCPUs (Intel Xeon).", "NumPy and SciPy, dipolar sum over the spin density: 8 s on 8 vCPUs (Intel Xeon).", "r²SCAN single point with force-theorem magnetic anisotropy, continued from the converged state, 2 runs (19 atoms, 175 k-points, spin-polarised): 6.2 min (1,400-point k-mesh for the non-self-consistent bands) and 14 min (4,725-point k-mesh for the non-self-consistent bands) on 8 vCPUs (Intel Xeon).", "Together these used 2.9 vCPU-hours."]}}